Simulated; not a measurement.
{"property": "formation energy and charge levels of a defect in a 2D semiconductor or insulator", "host": "monolayer MoSe₂ (2H)", "formula": "MoSe2", "defect": "O on a site of Se beside O on a site of Se across the layer", "symbol": "O_Se–O_Se(across)", "series": ["Atoms on a site of Se, beside another of the same across the layer, in monolayer MoSe₂, with what is put in changing", "Monolayers with O on the site of an anion beside O on the site of an anion across the layer, with the host changing"], "method": "Plane-wave PAW DFT in our DFT code, on a free-standing monolayer that repeats only in its plane, with no symmetry and no vibrations. r²SCAN+rVV10 made 60 rough relaxations in a cell of 48 sites at one k-point, from different sites, remade bonds, random moves and net spins, and from the lowest neutral shapes among 120 relaxations in the learned potential PET-MAD and in another. r²SCAN+rVV10 relaxed the lowest few at each charge in the main cell of 108 sites at Γ, and HSE06, which has no dispersion here, relaxed the lowest few of those, and each charge's shape at the next. r²SCAN+rVV10 also tried HSE06's lowest. rev-vdW-DF2 relaxed only r²SCAN+rVV10's lowest, or failing that HSE06's. Each of these three functionals has its own lattice, which is held. Forces were brought under 0.025 eV/Å. The charges from −2 to +2 were tried. The screened hybrid is a single point on HSE06's structure. It is r²SCAN with a share of exact exchange that follows the sheet's calculated screening, from 6% at short range to 100% at long range. Spin–orbit coupling is only in the values that name it, which are single points with any moment along the normal. Each listed charge's lowest state in the main cell was tested by our DFT code's search for lower electronic states. A charged cell is corrected to a lone defect by our own form of the dielectric-slab correction (after Komsa and others, Phys. Rev. X 4, 031044), with r²SCAN+rVV10's static polarisabilities and the far atoms' potentials.", "lab_check_and_known_error": "This kind missed its lab check for levels, sites and ionisation energies, and passed it for the type of doping. The levels were measured by tunnelling in Mo and W dichalcogenides on substrates, while these sheets are free, and are themselves uncertain by 0.1 to 0.35 eV. With spin–orbit shifts added, HSE06's one-electron levels missed 21 measured depths by 0.30 eV on average (14% of the gap, against a mark of 10%), mostly by being shallower, and ordered 87% of clearly different pairs rightly. Its charge transition levels missed 12 by 0.29 eV (15%), the screened hybrid's by 0.27 (14%), and both ordered only 55% rightly. HSE06 had the measured type of doping in 24 of 26 cases, and the site, shape or spin in 10 of 14, some of them measured on thicker crystals, and two hosts' ionisation energies missed by 3% on average. Before doubtful measurements were set aside those were 25 of 29, 10 of 15 and, for three hosts, 6%. No formation energy was checked against a measurement. In r²SCAN+rVV10, and mostly in Mo and W dichalcogenides, a cell about twice as large moved formation energies and levels by 0.02 eV on average (under 1% of the mean energy or gap), though a shallow carrier's can move by 0.2. In that functional VASP repeated 49 formation energies to 0.02 eV on average (0.7% of their mean size), and 99 levels to under 0.01 eV (0.3% of the gap). In 59 cases from across this kind, a search with three times the starts found an HSE06 state that was over 0.1 eV lower (4% of a typical gap) at 10 of 195 charges, by up to 0.85 eV, though at none in a Mo or W dichalcogenide.", "definitions": "A defect counts as named while its guests stay near their sites and no other atom leaves its own by most of a bond. Other defects of the same atoms, such as swaps, weren't searched in full. Charge transition levels are thermodynamic, between the lowest shapes and spins found at each charge, and include the weakly screened energy of charging a sheet in vacuum. Of the band gaps, only the screened hybrid's and G₀W₀'s have that energy too, so a level just beyond another method's edge (a negative depth) can be inside a free sheet's gap. The screened hybrid's depths can be a few tenths of an eV too large, as its gap is mostly wider than G₀W₀'s and lacks spin–orbit coupling. A substrate or a dielectric would narrow the gap, and make donors and acceptors shallower. A carrier spreads over the cell if its mean weight on the outer half of the atoms is over 60% of that on all. A charge that is only such a carrier isn't counted, and a method that doesn't hold a charge has no value for its levels. A defect that is positive at mid-gap acts as a donor, and one that is negative as an acceptor, while a neutral one may still be a deep trap. There two charges are given where a level lies within 0.1 eV, and a neutral defect's spread carrier counts as given up. The screening length is 2π times the in-plane polarisability. One-electron levels are Kohn–Sham eigenvalues above that method's valence band, aligned by the far atoms with no charge correction. They're among the ten bands on either side of the last filled one, less those that spread over the cell. Without spin or spin–orbit coupling each holds two electrons. HSE06's solid reservoirs have r²SCAN+rVV10's cells, which are scaled to its own minimum unless they hold layers, chains or molecules. In a limit that is rich in one of the host's elements, the monolayer sets the other's, and no further compound is considered. A method in which the monolayer is unstable against its elements has no such limits. Heights count from the bent sheet, and nearest atoms are in Å from the defect's middle, with z along the normal. Moments are Hirshfeld's. A small v is a vacancy.", "notes": ["At the charge +2, r²SCAN+rVV10 didn't hold a further hole at the defect.", "At the charge +1, r²SCAN+rVV10 didn't hold a further hole at the defect.", "At the charge -2, r²SCAN+rVV10 didn't hold a further electron at the defect.", "In the screened hybrid the charge -1 is stable over less than 0.15 eV, which is within the method's error."], "host_values": {"lattice_constants_Å": {"HSE06": [3.281], "r²SCAN+rVV10": [3.304], "rev-vdW-DF2": [3.304]}, "bonds_in_HSE06_Å": {"Mo–Se": [2.51]}, "band_gap_eV": {"HSE06": 1.98, "screened hybrid": 2.44, "r²SCAN+rVV10": 1.57, "rev-vdW-DF2": 1.49, "r²SCAN+rVV10 with spin–orbit coupling": 1.46, "G₀W₀ from r²SCAN, on HSE06's structure": 2.18}, "valence_band_from_the_vacuum_eV": {"HSE06": -5.72, "screened hybrid": -5.99, "r²SCAN+rVV10": -5.58, "rev-vdW-DF2": -5.53, "r²SCAN+rVV10 with spin–orbit coupling": -5.48}, "static_screening_length_in_r²SCAN+rVV10_Å": 49.5, "carriers_trapped_by_the_perfect_sheet": {"about": "In the same cells and methods, the sheet with no defect was searched for a pair of holes or of electrons that traps itself, from joined atoms and broken bonds, and in HSE06 for a single carrier, from a few distortions. A positive depth means that they are lower trapped than in the band, and a negative one that the state is metastable. No barrier to trapping was calculated, and none of this was checked against a measurement.", "states": [{"carriers": "an electron", "structure_in_HSE06": "No bond is made or broken. The largest moment is 0.53 μB, on Mo.", "transition": "(0/-1)", "below_the_conduction_band_eV": {"HSE06": -0.29, "screened hybrid": -0.07}}]}, "formation_energy_eV_per_formula_unit": {"HSE06": -2.31, "r²SCAN+rVV10": -2.05, "rev-vdW-DF2": -1.85}}, "formation_energy_when_neutral_eV": {"from O₂ gas and solid Se (P3_121)": {"HSE06": -2.53, "r²SCAN+rVV10": -3.3, "rev-vdW-DF2": -3.45}, "on the two limits": "They are lower bounds, since a guest's own compounds with the host's elements may form first, which can raise them by several eV.", "Mo-rich, with O from O₂ gas": {"HSE06": -4.84, "r²SCAN+rVV10": -5.34, "rev-vdW-DF2": -5.29}, "Se-rich, with O from O₂ gas": {"HSE06": -2.53, "r²SCAN+rVV10": -3.3, "rev-vdW-DF2": -3.45}}, "energy_to_part_it_into_its_two_neutral_defects_eV": {"HSE06": 0.23, "r²SCAN+rVV10": 0.2, "rev-vdW-DF2": 0.16}, "charge_with_the_Fermi_level_at_mid_gap": {"HSE06": "0", "screened hybrid": "0", "r²SCAN+rVV10": "0", "rev-vdW-DF2": "0"}, "charges_stable_within_the_gap": {"HSE06": [0], "screened hybrid": [0, -1]}, "charge_transition_levels": [{"transition": "(0/-1)", "from_the_vacuum_eV": {"HSE06": -3.62, "screened hybrid": -3.6}, "above_the_valence_band_eV": {"HSE06": 2.1, "screened hybrid": 2.38}, "below_the_conduction_band_eV": {"HSE06": -0.12, "screened hybrid": 0.05}, "notes_on_the_results": {"caution": ["In HSE06 and the screened hybrid the perfect sheet's own level for trapped electrons is deeper than this one or within 0.2 eV of it, so in this step the defect holds them little better, if at all."]}}], "agreement_of_the_methods": "HSE06, r²SCAN+rVV10 and rev-vdW-DF2 agree on the sign of the formation energy from the elements, and span 0.92 eV, or 27% of the largest. HSE06, screened hybrid, r²SCAN+rVV10 and rev-vdW-DF2 agree on its charge at mid-gap. From the vacuum, the 2 functionals' (0/-1) levels span 0.02 eV, or 1% of HSE06's gap.", "states": [{"charge": 0, "method": "HSE06", "net_spin_μB": 0, "structure": "One O lies 0.49 Å inwards from a site of Se, with 3 Mo at 2.04 Å. One O lies 0.49 Å inwards from a site of Se, with 3 Mo at 2.04 Å. The two sites are 3.30 Å apart, one above the other. Of the host's atoms, these have drawn together: Mo–Mo from 3.28 to 2.91 Å (×2) and Mo–Mo from 3.28 to 2.92 Å. The O and the other O are 2.32 Å apart.", "Bader_charges_e": ["O -1.07", "O -1.07"], "one_electron_levels_in_the_gap_eV": {"HSE06": [], "r²SCAN+rVV10 with spin–orbit coupling": []}, "nearest_atoms": ["O 0.00 0.00 1.16", "O 0.00 0.00 -1.16", "Mo 0.00 -1.68 0.00", "Mo -1.46 0.84 0.00", "Mo 1.46 0.84 0.00", "Se -1.61 2.75 1.64", "Se -1.61 2.75 -1.64", "Se 1.58 -2.77 1.64", "Se 1.58 -2.77 -1.64", "Se 3.19 0.02 1.64", "Se 3.19 0.02 -1.64", "Se 1.61 2.75 1.64", "Se 1.61 2.75 -1.64", "Se -3.19 0.02 1.64", "Se -3.19 0.02 -1.64", "Se -1.58 -2.77 1.64", "Se -1.58 -2.77 -1.64"]}, {"charge": -1, "method": "HSE06", "net_spin_μB": 1, "structure": "One O lies 0.48 Å inwards and 0.11 Å sideways from a site of Se, with 3 Mo at 2.03 Å. One O lies 0.48 Å inwards and 0.11 Å sideways from a site of Se, with 3 Mo at 2.03 Å. The two sites are 3.30 Å apart, one above the other. Of the host's atoms, these have drawn together: Mo–Mo from 3.28 to 2.87 Å (×2) and Mo–Mo from 3.28 to 2.92 Å. The O and the other O are 2.34 Å apart.", "largest_moments_μB": ["Mo 0.69", "Mo 0.15", "Mo 0.10", "Mo 0.06"], "Bader_charges_e": ["O -1.07", "O -1.07"], "one_electron_levels_in_the_gap_eV": {"HSE06": ["1.29: up, filled, 76% on Mo, 21% on Se", "0.22: down, filled, 70% on Mo, 28% on Se"]}, "charge_correction_eV": 0.74, "nearest_atoms": ["O 0.00 0.00 1.17", "O 0.00 0.00 -1.17", "Mo 0.03 -1.66 0.00", "Mo -1.42 0.86 0.00", "Mo 1.45 0.84 0.00", "Se -1.51 2.79 1.64", "Se -1.51 2.79 -1.64", "Se 1.66 -2.70 1.64", "Se 1.66 -2.70 -1.64", "Se -3.13 0.05 1.65", "Se -3.13 0.05 -1.65", "Se -1.52 -2.74 1.65", "Se -1.52 -2.74 -1.65", "Se 3.29 0.11 1.61", "Se 3.29 0.11 -1.61", "Se 1.74 2.79 1.61", "Se 1.74 2.79 -1.61", "Mo -3.18 -1.84 0.00"]}], "run_times": ["r²SCAN+rVV10 single point in our DFT code (48 atoms): 16 s on 4 vCPUs (AMD EPYC).", "r²SCAN+rVV10 rough relaxations of the search, up to eight in turn, in our DFT code, 14 runs (48 atoms): 32 to 1,204 s each on 4 vCPUs (AMD EPYC 9755).", "relaxations with a learned potential, and not DFT (48 atoms): 6 s on one shared H100.", "relaxations with the learned potential PET-MAD, and not DFT (48 atoms): 108 s on 16 vCPUs (AMD EPYC).", "r²SCAN+rVV10 single point in our DFT code, 3 runs (108 atoms): 47 to 79 s each on 16 vCPUs (AMD EPYC, Intel Xeon 6975P-C).", "r²SCAN+rVV10 relaxation in our DFT code, 6 runs (108 atoms): 105 to 553 s each on 16 vCPUs (AMD EPYC 9755, Intel Xeon 6975P-C).", "HSE06 single point in our DFT code (108 atoms): 20 s on one H200.", "HSE06 relaxation in our DFT code, 3 runs (108 atoms): 15 to 47 s each on one H100.", "HSE06 search for a lower electronic state in our DFT code, 2 runs (108 atoms): 74 to 123 s each on one H100.", "r²SCAN+rVV10 search for a lower electronic state in our DFT code (108 atoms): 949 s on 16 vCPUs (AMD EPYC 9755).", "screened hybrid single point in our DFT code (108 atoms): 43 s on one H200.", "screened hybrid single point with a search for a lower electronic state in our DFT code, 2 runs (108 atoms): 54 to 180 s each on one H100.", "rev-vdW-DF2 single point in our DFT code (108 atoms): 37 s on 16 vCPUs (AMD EPYC).", "rev-vdW-DF2 relaxation with a search for a lower electronic state in our DFT code, 2 runs (108 atoms): 119 to 377 s each on 16 vCPUs (Intel Xeon 6975P-C).", "r²SCAN+rVV10 spin–orbit single point in our DFT code (108 atoms): 20 s on one H200.", "r²SCAN+rVV10 spin–orbit single point with a search for a lower electronic state in our DFT code (108 atoms): 23 s on one H100."]}